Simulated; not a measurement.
{"formula": "Ti3FeCo2", "space_group": "P-3m1", "property": "magnetocrystalline anisotropy and orbital moments", "method": {"name": "r²SCAN with spin–orbit coupling, in the projected form, by second variation, summed by tetrahedra", "program": "dft", "known_error": "On 20 ferromagnetic metals in our tests, given their measured structures and orders, it had the measured easy direction for 16 and the anisotropy constant within a factor of two for 10, but another order can reverse its sign. r²SCAN has no unique form for spins that can tilt. On 60 random magnets with small cells, in the DFT code but with smearing, older PAW data and coarser k-meshes, the spin–orbit part in its multicollinear form, which we trust less, differed from the projected form's by a median of 21%, and had the other sign for 6. In the projected form, second variation came within 10% of self-consistent runs for 56 of the 58 of those that had both."}, "notes": ["The anisotropy field is 2K/M, the magnetic hardness is √(K/μ₀M²), and the bound on the energy product is for a coercivity as large as that field.", "The anisotropy is for 0 K, and includes the dipolar energy. We haven't tested the orbital moments against measurements.", "An element's sites are numbered as they come in the structure.", "The remaining notes are on the crystal's structure and ground state.", "r²SCAN can give a metal moments that are too large, or that the real one lacks, and can choose the wrong order."], "values": {"anisotropy_constant_MJ_per_m3": 0.019, "anisotropy_energy_meV_per_magnetic_atom": 0.0031, "easy_axis": "c", "direction_is_clear_of_the_k_point_error": true, "anisotropy_field_T": 0.18, "magnetic_hardness_parameter": 0.57, "bound_on_the_energy_product_kJ_per_m3": 14, "spin_magnetisation_T": 0.27, "orbital_moments_μB": {"spins along c": {"Ti1": -0.013, "Ti2": -0.015, "Ti3": -0.015, "Fe": 0.021, "Co1": 0.046, "Co2": 0.044, "Co3": 0.044}, "spins along a": {"Ti1": -0.015, "Ti2": -0.014, "Ti3": -0.013, "Fe": 0.021, "Co1": 0.045, "Co2": 0.044, "Co3": 0.044}}}, "structure": {"cell": {"a": 4.218, "c": 10.336}, "sites": [["Ti", "2c", 0, 0, 0.2479], ["Ti", "2d", "1/3", "2/3", 0.0832], ["Ti", "2d", "1/3", "2/3", 0.5855], ["Fe", "2d", "1/3", "2/3", 0.8329], ["Co", "1a", 0, 0, 0], ["Co", "1b", 0, 0, 0.5], ["Co", "2d", "1/3", "2/3", 0.3347]], "relaxed_in": "r²SCAN", "starting_structure": "a calculated one from the Alexandria database"}, "ground_state": {"method": "r²SCAN", "program": "dft", "energy_above_hull_meV_per_atom": 0, "magnetic_order": "ferrimagnetic"}, "notes_on_the_results": {"notes": ["Spin–orbit coupling is added to the collinear state by second variation. In r²SCAN the spin moments within atomic spheres are Ti1 −0.48, Ti2 −0.52, Ti3 −0.40, Fe 1.46, Co1 1.37, Co2 1.41, Co3 1.37 μB. The magnetic atoms are taken to be those of Fe, Co1, Co2 and Co3.", "The easy axis is c. Spins at right angles to it, along a, cost 0.0031 meV per magnetic atom more, so K = 0.0189 MJ/m³, to within about 0.0039 from the k-points and how they are summed.", "In meV per magnetic atom, the energy along a less that along c is made of +0.0027 from spin–orbit coupling in second variation with smearing, +0.0004 from removing the smearing and +0.0000 from the dipolar fields between the atoms (without a sample's shape). Half the change in each element's spin–orbit energy is Ti +0.0004, Fe +0.0010, Co +0.0013. That splits what two elements cause together equally between them, and would add up to the first part if second order were exact.", "Orbital moments are means over a site's atoms, projected on orthogonalised (Löwdin) atomic orbitals, in second variation, and positive where parallel to the atom's spin.", "The dipolar part is summed over the spin density of the run without spin–orbit coupling. It leaves out each atom's field on itself, taking an atom to be all the points that lie nearest to it.", "In its projected form, r²SCAN sees the spin density only along the direction that is being tested, so a tilt of the spins away from that direction has no exchange field.", "The finest k-mesh has 1,944 points. The directions' energies are summed on it by tetrahedra, which have no smearing but converge more slowly with the k-mesh. The density, the spin and orbital moments and the elements' shares have a Gaussian smearing of 0.1 eV. The PAW data and the cutoff, of 561 eV, are the defaults of the DFT code."]}, "run_times": {"this_property": ["r²SCAN single point (12 atoms, 243 k-points, spin-polarised): 28 s on 4 vCPUs (Intel Xeon).", "NumPy and SciPy, dipolar sum over the spin density: 8 s on 4 vCPUs (Intel Xeon).", "r²SCAN single point with force-theorem magnetic anisotropy, continued from the converged state (12 atoms, 243 k-points, 1,944-point k-mesh for the non-self-consistent bands, spin-polarised): 4.8 min on 4 vCPUs (Intel Xeon).", "Together these used 22 vCPU-minutes."]}}